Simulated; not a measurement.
{"material": "LaNi4Si", "space_group": "Cmmm (65)", "method": "Plane-wave PAW DFT in our DFT code, on a perfect, fully ordered crystal, which may really be disordered, or stable only at another pressure or temperature. The main method, r²SCAN, relaxed it at 0 K within its space group, and searched its primitive cell for a lower electronic or magnetic state. Its Fermi surface is in r²SCAN, PBEsol, LAK (the meta-GGA of Lebeda, Aschebrock and Kümmel), HSE06 and r²SCAN with spin–orbit coupling, all from that structure and any moments, with no further search. Spin–orbit coupling is left out unless it's named. The interpolated bands were cut into sheets at a row of energies, for a thermal mean at 295 K, and Chambers's formula was summed over the electrons' semiclassical orbits on them, without magnetic breakdown. Except in any section on phonons, the scattering isn't calculated. Every state is assumed to have either the same mean free path λ or the same relaxation time, whose size then cancels from the weak-field Hall coefficient. In r²SCAN with spin–orbit coupling the sheets are the program's coarser ones, since the run with the usual ones failed. The Hall tensors for assumed scattering in r²SCAN with spin–orbit coupling, at 295 K, and any bands' parts of them, come instead from further runs, in which our own code summed the weak-field limit of Chambers's formula over the sheets' triangles, with no orbits. Those sheets were cut at the usual accuracy, though in r²SCAN with spin–orbit coupling without the program's optional refinement.", "definitions": "The Hall tensor R is that of E = (R B) × J, and is negative for electrons. Its mean is a third of its trace. The Hall density is 1/|eR|, from that mean, and counts the carriers only for a single round pocket. ρλ is the resistivity times an equal path, and its mean is that of the mean conductivity. The Hall mobility is the size of the mean R over the mean resistivity, so in an anisotropic metal it mixes directions. It's left out where the anisotropy is extreme, or puts it above the mobility for every choice of axes. The ballistic conductance is per area of the named plane. x lies along a, y in the plane of a and b, and z at right angles to both.", "tests": "Our tests, as shares of a Hall tensor's largest component (or of 0.5e-10 m³/C, if that is more), for assumed scattering: in the main method, finer meshes and sheets moved about 4,000 metals' tensors at 0 K by a median 0.3%, about one in 100 by over 10%, and the worst by 56%. Our own sum over the triangles stands in for the orbits where the usual sheets failed, where ρλ differs over tenfold between directions, or where the tensors at 0 and 295 K lie very far apart. In PBEsol, VASP with BoltzTraP2 repeated 131 cells of up to 8 atoms within a median 2.5% for equal paths and 5% for equal times, though a tenth were over about 20% off, and the worst 73%. The finer settings moved the mean transverse magnetoresistance at 100 T nm by a median 0.3% of itself and up to 20%, where it's over 0.001%. HSE06's k-mesh is twice as coarse as the others', and neither it nor the phonons' meshes were tested.", "lab_check": "Our Hall coefficients missed their lab check, which was fixed beforehand for equal paths. In 15 nonmagnetic compounds at room temperature, two of them silicides and none an aluminide, the main method's differed from the measured ones by a median 59%, with one sign wrong, and 5 of 14 elements' signs were wrong too. For equal times the compounds' differed by 57%, with no sign wrong. With the phonons' own scattering they differed by 39%, with no sign wrong, in the 14 that gave a value. Most of the measurements are of films or were read off figures, and three doubtful ones were left out. Other studies of three of our worst misses, which we looked for only afterwards, differ from those used by up to tenfold and lie nearer to ours, so these figures may overstate our errors up to twofold.", "doubts": ["Some of these results are doubtful; see the notes after them."], "with_the_phonons'_scattering": "Its phonons weren't calculated, so its stability is unchecked too.", "Hall_coefficient_at_295_K_for_assumed_scattering_1e-10_m3_C": {"r²SCAN": {"equal_mean_free_paths": {"field along a": -0.711, "field along b": 0.249, "field along c": -2.8, "mean": -1.09}, "equal_relaxation_times": {"field along a": -0.148, "field along b": 0.733, "field along c": -3.17, "mean": -0.86}}, "PBEsol": {"equal_mean_free_paths": {"field along a": -0.91, "field along b": 0.642, "field along c": -2.46, "mean": -0.908}, "equal_relaxation_times": {"field along a": -0.216, "field along b": 0.894, "field along c": -2.89, "mean": -0.739}}, "LAK": {"equal_mean_free_paths": {"field along a": -0.754, "field along b": -0.244, "field along c": -3.23, "mean": -1.41}, "equal_relaxation_times": {"field along a": -0.352, "field along b": 0.378, "field along c": -3.38, "mean": -1.12}}, "HSE06": {"equal_mean_free_paths": {"field along a": -0.729, "field along b": 0.503, "field along c": -4.25, "mean": -1.49}, "equal_relaxation_times": {"field along a": 1.02, "field along b": 1.77, "field along c": -4.31, "mean": -0.509}}, "r²SCAN with spin–orbit coupling": {"equal_mean_free_paths": {"field along a": -0.672, "field along b": 0.204, "field along c": -2.48, "mean": -0.983}, "equal_relaxation_times": {"field along a": -0.052, "field along b": 0.738, "field along c": -2.59, "mean": -0.635}}}, "its_mean_for_equal_paths": {"sign": "All 5 methods with a value have it negative, though they share that assumption.", "range_across_methods_1e-10_m3_C": 0.582, "as_percent_of_their_mean_size": 49.0}, "from_that_mean": {"r²SCAN": {"sign": "as of electrons", "Hall_density_1e22_per_cm3": 5.74, "Hall_density_per_atom": 0.811, "Hall_mobility_for_each_nm_of_path_cm2_V_s": 0.879}, "PBEsol": {"sign": "as of electrons", "Hall_density_1e22_per_cm3": 6.87, "Hall_density_per_atom": 0.971, "Hall_mobility_for_each_nm_of_path_cm2_V_s": 0.764}, "LAK": {"sign": "as of electrons", "Hall_density_1e22_per_cm3": 4.43, "Hall_density_per_atom": 0.626, "Hall_mobility_for_each_nm_of_path_cm2_V_s": 1.13}, "HSE06": {"sign": "as of electrons", "Hall_density_1e22_per_cm3": 4.18, "Hall_density_per_atom": 0.591, "Hall_mobility_for_each_nm_of_path_cm2_V_s": 1.1}, "r²SCAN with spin–orbit coupling": {"sign": "as of electrons", "Hall_density_1e22_per_cm3": 6.35, "Hall_density_per_atom": 0.897, "Hall_mobility_for_each_nm_of_path_cm2_V_s": 0.782}}, "by_band_in_r²SCAN_for_equal_paths": {"about": "The bands near the Fermi level, upwards in energy, but for those with next to no part. Two that a screw axis sticks together on a face of the zone count as one.", "bands": [{"percent_of_the_conductivity": 1.5, "part_of_the_mean_Hall_coefficient_1e-10_m3_C": 0.42}, {"percent_of_the_conductivity": 84.0, "part_of_the_mean_Hall_coefficient_1e-10_m3_C": 0.202}, {"percent_of_the_conductivity": 12.0, "part_of_the_mean_Hall_coefficient_1e-10_m3_C": -1.38}, {"percent_of_the_conductivity": 2.5, "part_of_the_mean_Hall_coefficient_1e-10_m3_C": -0.33}]}, "magnetoresistance": {"about": "The rise of the resistivity in a field, in % and to no finer than 0.001, for equal paths. It depends only on the field times the path. A mean is over fields and currents along x, y and z. These values have no lab check.", "transverse_mean": {"r²SCAN": {"100 T nm": 1.6, "1000 T nm": 42.0}, "PBEsol": {"100 T nm": 1.6, "1000 T nm": 42.0}, "LAK": {"100 T nm": 1.7, "1000 T nm": 42.0}, "HSE06": {"100 T nm": 1.8, "1000 T nm": 42.0}, "r²SCAN with spin–orbit coupling": {"100 T nm": 1.4, "1000 T nm": 41.0}}, "longitudinal_mean": {"r²SCAN": {"100 T nm": 1.0, "1000 T nm": 25.0}, "PBEsol": {"100 T nm": 1.0, "1000 T nm": 25.0}, "LAK": {"100 T nm": 1.0, "1000 T nm": 25.0}, "HSE06": {"100 T nm": 1.0, "1000 T nm": 22.0}, "r²SCAN with spin–orbit coupling": {"100 T nm": 0.89, "1000 T nm": 24.0}}, "in_r²SCAN_at_100_T_nm": {"field along x": {"current along x": 1.5, "current along y": 1.8, "current along z": 1.9}, "field along y": {"current along x": 1.5, "current along y": 0.58, "current along z": 1.1}, "field along z": {"current along x": 2.3, "current along y": 1.4, "current along z": 1.0}}}, "Fermi_surface": {"r²SCAN": {"rho_lambda_1e-16_ohm_m2": {"along a": 17.1, "along b": 9.98, "along c": 11.9, "mean": 12.4}, "mean_speed_1e5_m_s": 3.82, "ballistic_conductance_1e15_S_m2": {"(001)": 0.606, "(100)": 0.5, "(010)": 0.672, "(110)": 0.561, "(101)": 0.566, "(011)": 0.644, "(111)": 0.59}}, "PBEsol": {"rho_lambda_1e-16_ohm_m2": {"along a": 16.4, "along b": 9.52, "along c": 11.6, "mean": 11.9}, "mean_speed_1e5_m_s": 3.65, "ballistic_conductance_1e15_S_m2": {"(001)": 0.629, "(100)": 0.522, "(010)": 0.703, "(110)": 0.587, "(101)": 0.587, "(011)": 0.668, "(111)": 0.612}}, "LAK": {"rho_lambda_1e-16_ohm_m2": {"along a": 17.3, "along b": 10.2, "along c": 11.8, "mean": 12.5}, "mean_speed_1e5_m_s": 3.78, "ballistic_conductance_1e15_S_m2": {"(001)": 0.609, "(100)": 0.494, "(010)": 0.66, "(110)": 0.552, "(101)": 0.564, "(011)": 0.643, "(111)": 0.588}}, "HSE06": {"rho_lambda_1e-16_ohm_m2": {"along a": 19.5, "along b": 11.1, "along c": 12.5, "mean": 13.6}, "mean_speed_1e5_m_s": 4.89, "ballistic_conductance_1e15_S_m2": {"(001)": 0.562, "(100)": 0.442, "(010)": 0.6, "(110)": 0.503, "(101)": 0.521, "(011)": 0.6, "(111)": 0.544}}, "r²SCAN with spin–orbit coupling": {"rho_lambda_1e-16_ohm_m2": {"along a": 17.5, "along b": 10.1, "along c": 12.1, "mean": 12.6}, "mean_speed_1e5_m_s": 3.72, "ballistic_conductance_1e15_S_m2": {"(001)": 0.595, "(100)": 0.488, "(010)": 0.664, "(110)": 0.551, "(101)": 0.556, "(011)": 0.633, "(111)": 0.58}}}, "at_0_K": {"Hall_coefficient_1e-10_m3_C": {"r²SCAN": {"equal_mean_free_paths": {"field along a": -1.58, "field along b": 0.784, "field along c": -3.55, "mean": -1.45}, "equal_relaxation_times": {"field along a": -0.845, "field along b": 0.676, "field along c": -3.73, "mean": -1.3}}}, "largest_change_of_a_component_with_finer_meshes_and_sheets_in_r²SCAN": {"equal_mean_free_paths": {"1e-10_m3_C": 0.004, "percent_of_the_largest_component": 0.1}, "equal_relaxation_times": {"1e-10_m3_C": 0.006, "percent_of_the_largest_component": 0.2}}}, "copper_calculated_likewise": {"Hall_coefficient_at_295_K_1e-10_m3_C": {"with_the_phonons'_scattering": {"r²SCAN": -0.399, "PBEsol": -0.389, "RPBE": -0.477}, "equal_mean_free_paths": {"r²SCAN": -0.357, "PBEsol": -0.358, "LAK": -0.35, "HSE06": -0.375}, "equal_relaxation_times": {"r²SCAN": -0.452, "PBEsol": -0.453, "LAK": -0.444, "HSE06": -0.472}}, "transverse_magnetoresistance_at_100_T_nm_percent": {"r²SCAN": 0.027, "PBEsol": 0.027, "LAK": 0.027, "HSE06": 0.028}}, "structure_in_r²SCAN": {"conventional_cell": {"lengths_A": [5.2123, 8.2284, 3.9541], "angles_deg": [90.0, 90.0, 90.0]}, "primitive_vectors_A": [[2.6061, -4.1142, 0.0], [2.6061, 4.1142, 0.0], [0.0, 0.0, 3.9541]], "fractional_sites": [["La", 0.0, 0.0, 0.0], ["Ni", 0.0, 0.5, 0.5], ["Ni", 0.5, 0.0, 0.5], ["Ni", 0.6577, 0.3423, 0.0], ["Ni", 0.3423, 0.6577, 0.0], ["Si", 0.5, 0.5, 0.5]]}, "notes_on_the_results": {"doubts": ["In HSE06 the program warned of a possible lower state, with a gap or unpaired spins, though true metals can get that warning too. None was searched for."]}, "run_times": ["r²SCAN relaxation of the crystal, with a search for lower electronic states, in our DFT code (6 atoms): 142 s on 32 vCPUs (AMD EPYC 9755).", "r²SCAN Fermi sheets at 295 K, with their orbits in a magnetic field, in our DFT code (6 atoms): 666 s on 16 vCPUs (AMD EPYC).", "r²SCAN Fermi sheets at 0 K, with their orbits in a magnetic field, in our DFT code, 2 runs (6 atoms): 61 to 79 s each on 16 vCPUs (Intel Xeon).", "PBEsol Fermi sheets at 295 K, with their orbits in a magnetic field, in our DFT code (6 atoms): 153 s on 16 vCPUs (AMD EPYC 9R45).", "LAK Fermi sheets at 295 K, with their orbits in a magnetic field, in our DFT code (6 atoms): 445 s on 16 vCPUs (Intel Xeon).", "HSE06 Fermi sheets at 295 K, with their orbits in a magnetic field, in our DFT code (6 atoms): 223 s on 16 vCPUs (Intel Xeon).", "r²SCAN with spin–orbit coupling Fermi sheets at 295 K, with their orbits in a magnetic field, in our DFT code, in which at least one calculation stopped for want of memory: 207 s on 16 vCPUs (Intel Xeon).", "r²SCAN with spin–orbit coupling Fermi sheets at 295 K, with their orbits in a magnetic field, in our DFT code (6 atoms): 93 s on 16 vCPUs (Intel Xeon).", "r²SCAN with spin–orbit coupling Fermi sheets at 295 K, for the sum over their triangles, in our DFT code (6 atoms): 71 s on 16 vCPUs (AMD EPYC)."]}